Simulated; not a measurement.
{"material": "A free film of rutile (P4₂/mnm) TiO2 with (110) faces, 6 layers of cations thick, in a 2×1 cell, at its crystal's own lattice, bare, doped with 1 × (1 N for O and 1 F for O) in the cell", "series": ["A free film of rutile (P4₂/mnm) TiO2 with (110) faces, 6 layers of cations thick, in a 2×1 cell, at its crystal's own lattice, bare, doped with 1 × (a dopant's neutral group) in the cell. What changes is the dopant.", "A free film of TiO2, 6 layers of cations thick, with 4 in each, at its crystal's own lattice, doped with 1 × (1 N for O and 1 F for O) in the cell. What changes is the phase and its face."], "method": "Plane-wave PAW DFT in VASP 6.6.1, with static nuclei and a 600 eV cutoff, on a neutral periodic film of Ti24O46NF with 14 Å of vacuum and a dipole correction. It was cut from the crystal's r²SCAN+rVV10 structure (indexed on a cell of 4.584, 4.584 and 2.951 Å at 90.0°, 90.0° and 90.0°), with a face of 5.901 × 6.483 Å at 90.0°. Energies are on a 2×1 k-mesh that is shifted off Γ. Levels are on a 2×2 one with Γ, which can miss a band's edge, and so are HSE06's energies, as differences from r²SCAN+rVV10's. One-shot HSE06 is HSE06's energy and levels on r²SCAN+rVV10's orbitals, without self-consistency. There is no vibrational energy, substrate or electrode. The cell has 24 cation sites, 4 in each layer, so the dopants aren't dilute. At each depth the learned potential PET-MAD, with an electrostatic term of ours, searched their sites and surroundings, from the undoped film's r²SCAN+rVV10 structure. The dopants stay in the named layers of cations, or for an anion beside them, and anything that only balances their charge may lie about a layer further. The middle is only 2 layers under a face's, so it isn't the bulk. It is both central layers, which dopants may share, so the sign of the vacuum's step there can depend on which the search took. r²SCAN+rVV10 relaxed the lowest few, with every atom free and steps from PET-MAD, and the other functionals' values are single points on the lowest that keeps the phase, or failing that the lowest. For the solution energy the undoped film takes up 1 HF and 1 NH3 and gives off 2 H2O, with molecules as free ones at 0 K. By our own mark, a doped film keeps its phase if the bonds of the half of its cations that lie furthest from the dopants are, as vectors, within 0.16 Å of the undoped film's on average.", "known_errors": ["r²SCAN+rVV10's segregation energies, against 4 estimated from annealed surfaces (Y in ZrO2 and Al2O3, Ca in MgO and Mg in Al2O3): 143% off on average (our mark is 50%), and 3 are too large in size; 4 of 4 have the right sign. This missed our marks. Their trends across dopants, and the solution energies, are unchecked.", "The crystals' ionisation energies in HSE06, one-shot or self-consistent, against 9 from photoemission on oxides and GaN: 7% off on average (our mark is 10%), and 3 are too large in size; the changes between them are 71% off (mark 50%), and 24 of 27 go the right way. This missed our marks.", "A search with twice the effort, from another seed, found a lower form, by over 0.05 eV a cell, in 3 of 35 of the dopants' depths that keep their phase. The largest gain was 1.05 eV a cell, or 70% of their mean solution energy.", "In PBEsol, Quantum ESPRESSO's energies for each area differ from VASP's by 1.1% on average, in 82 of our bare films.", "On average over the 83 of our bare TiO2 films that had both, one-shot HSE06 differs from self-consistent HSE06 by 1.2% in the energy for each area, -0.04 eV (-0.4%) in the ionisation energy and +0.40 eV (+10.1%) in the gap.", "All these functionals put the anatase, brookite and α-PbO₂-type crystals under rutile, but calorimetry has the first two 27 and 7 meV per cation over it (Ranade et al., 2002), so comparisons of TiO2's phases are biased against rutile.", "A dopant's own empty level may be further off. One-shot gaps are wider than self-consistent ones by 10% in TiO2, 32% in CeO2, and within 5% of them in our other compounds that had both.", "A doped film often has several nearly tied forms, and which is lowest can change the vacuum's step by 1 eV, or as much as its whole size."], "thickness_at_the_crystal's_density_nm": 1.94, "segregation_energy_eV_per_N": {"about": "The film's energy with the dopants there, over that with them in its middle.", "in the top layer": {"r²SCAN+rVV10": -0.435, "r²SCAN": -0.398, "PBEsol": -0.399, "LDA": -0.412, "one-shot HSE06": -0.369, "methods_agree_on_the_sign": "yes"}, "in the second layer": {"r²SCAN+rVV10": 0.052, "r²SCAN": 0.052, "PBEsol": 0.051, "LDA": 0.048, "one-shot HSE06": 0.056, "methods_agree_on_the_sign": "yes"}}, "about_the_edges": "Against the vacuum beside each face. The film's own edges are its last filled and first empty levels, wherever in the film they lie.", "the_undoped_film's_own_edges_eV": {"r²SCAN+rVV10": {"top": {"ionisation_energy": 7.62, "electron_affinity": 5.25}, "bottom": {"ionisation_energy": 7.62, "electron_affinity": 5.26}, "gap": 2.36}, "one-shot HSE06": {"top": {"ionisation_energy": 8.31, "electron_affinity": 4.34}, "bottom": {"ionisation_energy": 8.31, "electron_affinity": 4.35}, "gap": 3.97}}, "about_the_sites": "Coordinations are Hoppe's effective ones, with their weighted bond lengths, and charges are Bader's.", "with_the_dopants": {"in the top layer": {"search": "PET-MAD relaxed 630 starts, of which 0 left the phase, and r²SCAN+rVV10 relaxed 3. The others ended +0.14 and +0.17 eV from this one.", "r²SCAN+rVV10_change_in_the_bonds_far_from_them_A": 0.02, "that_change_in_each_layer_from_the_top_A": [0.12, 0.1, 0.06, 0.03, 0.01, 0.01], "solution_energy_eV_per_N": {"r²SCAN+rVV10": 1.116, "r²SCAN": 1.151, "PBEsol": 1.059, "LDA": 1.007, "one-shot HSE06": 1.083, "methods_agree_on_the_sign": "yes"}, "change_from_the_undoped_film_in_the_top's_vacuum_over_the_bottom's_eV": {"r²SCAN+rVV10": -0.3, "r²SCAN": -0.29, "PBEsol": -0.25, "LDA": -0.25}, "the_film's_own_edges_eV": {"r²SCAN+rVV10": {"top": {"ionisation_energy": 7.03, "electron_affinity": 5.0}, "bottom": {"ionisation_energy": 7.33, "electron_affinity": 5.3}, "gap": 2.03}, "one-shot HSE06": {"top": {"ionisation_energy": 7.55, "electron_affinity": 4.08}, "bottom": {"ionisation_energy": 7.84, "electron_affinity": 4.38}, "gap": 3.47}}, "r²SCAN+rVV10_sites": [{"what": "N", "depth_under_the_top_layer_A": 1.94, "as": "1 N on 3 cations at 1.91 Å, -1.34 e"}, {"what": "F", "depth_under_the_top_layer_A": -1.38, "distances_to_those_before_A": [5.5], "as": "1 F on 2 cations at 1.98 Å, -0.71 e"}]}, "in the second layer": {"search": "PET-MAD relaxed 572 starts, of which 0 left the phase, and r²SCAN+rVV10 relaxed 3. The others ended +0.03 and +0.17 eV from this one.", "r²SCAN+rVV10_change_in_the_bonds_far_from_them_A": 0.0, "that_change_in_each_layer_from_the_top_A": [0.03, 0.15, 0.02, 0.01, 0.0, 0.0], "solution_energy_eV_per_N": {"r²SCAN+rVV10": 1.603, "r²SCAN": 1.601, "PBEsol": 1.509, "LDA": 1.468, "one-shot HSE06": 1.508, "methods_agree_on_the_sign": "yes"}, "change_from_the_undoped_film_in_the_top's_vacuum_over_the_bottom's_eV": {"r²SCAN+rVV10": 0.0, "r²SCAN": 0.0, "PBEsol": 0.0, "LDA": 0.0}, "the_film's_own_edges_eV": {"r²SCAN+rVV10": {"top": {"ionisation_energy": 7.55, "electron_affinity": 5.26}, "bottom": {"ionisation_energy": 7.55, "electron_affinity": 5.26}, "gap": 2.29}, "one-shot HSE06": {"top": {"ionisation_energy": 8.16, "electron_affinity": 4.35}, "bottom": {"ionisation_energy": 8.16, "electron_affinity": 4.35}, "gap": 3.81}}, "r²SCAN+rVV10_sites": [{"what": "N", "depth_under_the_top_layer_A": 3.29, "as": "1 N on 3 cations at 1.87 Å, -1.36 e"}, {"what": "F", "depth_under_the_top_layer_A": 3.25, "distances_to_those_before_A": [2.54], "as": "1 F on 3 cations at 2.10 Å, -0.78 e"}]}, "in the middle": {"search": "PET-MAD relaxed 572 starts, of which 0 left the phase, and r²SCAN+rVV10 relaxed 3. The others ended +0.10 and +0.11 eV from this one.", "r²SCAN+rVV10_change_in_the_bonds_far_from_them_A": 0.01, "that_change_in_each_layer_from_the_top_A": [0.01, 0.03, 0.12, 0.03, 0.01, 0.0], "solution_energy_eV_per_N": {"r²SCAN+rVV10": 1.552, "r²SCAN": 1.549, "PBEsol": 1.458, "LDA": 1.42, "one-shot HSE06": 1.453, "methods_agree_on_the_sign": "yes"}, "change_from_the_undoped_film_in_the_top's_vacuum_over_the_bottom's_eV": {"r²SCAN+rVV10": -0.13, "r²SCAN": -0.13, "PBEsol": -0.12, "LDA": -0.12}, "the_film's_own_edges_eV": {"r²SCAN+rVV10": {"top": {"ionisation_energy": 7.44, "electron_affinity": 5.27}, "bottom": {"ionisation_energy": 7.58, "electron_affinity": 5.4}, "gap": 2.18}, "one-shot HSE06": {"top": {"ionisation_energy": 8.04, "electron_affinity": 4.35}, "bottom": {"ionisation_energy": 8.17, "electron_affinity": 4.49}, "gap": 3.68}}, "r²SCAN+rVV10_sites": [{"what": "F", "depth_under_the_top_layer_A": 6.52, "as": "1 F on 3 cations at 2.10 Å, -0.79 e"}, {"what": "N", "depth_under_the_top_layer_A": 6.58, "distances_to_those_before_A": [3.94], "as": "1 N on 3 cations at 1.89 Å, -1.32 e"}]}}, "r²SCAN+rVV10_structure_with_the_dopants_in_the_top_layer": {"cell_A": [[5.901, 0.0, 0.0], [0.0, 6.483, 0.0], [0.0, 0.0, 32.9]], "fractional_positions": {"F": "0.9992 0.0032 0.7879", "O": "0.4992 0.0031 0.7859; 0.7540 0.3105 0.7524; 0.2443 0.3105 0.7523; 0.7541 0.6962 0.7522; 0.2442 0.6962 0.7522; 0.4992 0.0032 0.7104; 0.9991 0.0035 0.7102; 0.9992 0.5019 0.6871; 0.7493 0.8077 0.6488; 0.2489 0.8077 0.6487; 0.2491 0.1963 0.6485; 0.7489 0.1962 0.6485; 0.9991 0.5019 0.6086; 0.4992 0.5020 0.6084; 0.4991 0.9997 0.5886; 0.9990 0.9997 0.5880; 0.2501 0.3031 0.5489; 0.7484 0.3032 0.5489; 0.2500 0.6962 0.5486; 0.7483 0.6962 0.5486; 0.4991 0.9997 0.5111; 0.9991 0.9997 0.5110; 0.9995 0.4979 0.4885; 0.4991 0.4979 0.4882; 0.7492 0.8036 0.4502; 0.2488 0.8036 0.4502; 0.7492 0.1922 0.4500; 0.2487 0.1921 0.4499; 0.4987 0.4981 0.4110; 0.9986 0.4981 0.4108; 0.9990 0.9970 0.3900; 0.4990 0.9970 0.3899; 0.2488 0.2989 0.3503; 0.7491 0.2989 0.3503; 0.2487 0.6957 0.3501; 0.7490 0.6957 0.3501; 0.4989 0.9974 0.3123; 0.9990 0.9974 0.3123; 0.4989 0.4967 0.2896; 0.9989 0.4967 0.2895; 0.7489 0.8085 0.2476; 0.2490 0.8085 0.2476; 0.7488 0.1850 0.2475; 0.2490 0.1850 0.2475; 0.9989 0.4969 0.2121; 0.4989 0.4969 0.2121", "Ti": "0.7354 0.0034 0.7508; 0.2630 0.0034 0.7508; 0.9991 0.5031 0.7412; 0.4992 0.5032 0.7410; 0.9995 0.0029 0.6538; 0.4995 0.0005 0.6482; 0.2567 0.5015 0.6456; 0.7426 0.5017 0.6454; 0.2452 0.9992 0.5515; 0.7524 0.9992 0.5515; 0.9992 0.4996 0.5471; 0.4992 0.4991 0.5447; 0.4978 0.9978 0.4545; 0.9978 0.9977 0.4535; 0.2450 0.4976 0.4472; 0.7482 0.4976 0.4468; 0.2494 0.9974 0.3549; 0.7485 0.9974 0.3549; 0.4987 0.4974 0.3451; 0.9988 0.4974 0.3448; 0.9989 0.9969 0.2579; 0.4989 0.9969 0.2578; 0.7488 0.4968 0.2443; 0.2490 0.4968 0.2443", "N": "0.4993 0.5023 0.6868"}}, "run_times": ["a crystal's r²SCAN+rVV10 relaxation in VASP, with steps from PET-MAD (6 atoms): 218 s on 8 vCPUs (AMD EPYC).", "a search of the faces with the learned potential PET-MAD, 4 runs (36 to 72 atoms): 146 to 462 s each on 16 vCPUs (AMD EPYC).", "a film's r²SCAN+rVV10 relaxation in VASP, with steps from PET-MAD, 13 runs (36 to 72 atoms): 1,017 to 2,667 s each on 16 vCPUs (AMD EPYC, Intel Xeon).", "a search of the dopants' sites with the learned potential PET-MAD, 12 runs (72 atoms): 114 to 267 s each on 32 vCPUs (AMD EPYC, Intel Xeon).", "a film's single points in VASP, in r²SCAN+rVV10, r²SCAN, PBEsol and the LDA, with Bader's charges by critic2, 4 runs (72 atoms): 1,842 to 4,436 s each on 16 vCPUs (AMD EPYC, Intel Xeon).", "a film's one-shot HSE06 single point in VASP, after one in r²SCAN+rVV10, 4 runs (72 atoms): 2,059 to 3,070 s each on 16 vCPUs (AMD EPYC, Intel Xeon).", "a crystal's single points in VASP, in r²SCAN+rVV10, r²SCAN, PBEsol and the LDA, with Bader's charges by critic2 (12 atoms): 165 s on 8 vCPUs (AMD EPYC).", "a crystal's one-shot HSE06 single point in VASP, after one in r²SCAN+rVV10 (12 atoms): 175 s on 8 vCPUs (AMD EPYC).", "a molecule's r²SCAN+rVV10 relaxation in VASP, and its single points in the other functionals, 3 runs (2 to 4 atoms): 344 to 496 s each on 16 vCPUs (AMD EPYC, Intel Xeon)."]}